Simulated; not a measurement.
{"fragment": "NiCl", "formula": "NiCl", "covered_by": "Si*, 16 in the cell, or 15.3 a nm²", "face": "δ-Ni₂Si(100)", "about": "Part of a network of reactions for the thermal atomic layer deposition of Ni2Si on itself. The slab was cut from the crystal at rev-vdW-DF2's lattice (a = 5.016, b = 3.715, c = 7.040 Å), and is 6.9 Å thick, with its lowest 44% of atoms held and Ni outermost. In rev-vdW-DF2 it had the lowest surface energy, by only 1 to 3%, of 57 endings of 9 low-index faces that aren't polar, each in its smallest cell, at chemical potentials midway between those of the film's equilibria with its two neighbouring solids. In rev-vdW-DF2's tests of this slab with Cl, CO and an adatom, a finer k-mesh than the energies' moved an energy of adsorption by up to 0.007 eV (0.5%), a wider cell (where the site was the same) by 0.009 eV (0.7%), and more held layers by 0.07 eV (5.0%), where the percentages are of those energies' mean size. The film is taken to be this form of the crystal, though it may grow in another, or be amorphous.", "method": "Plane-wave PAW DFT in our DFT code. rev-vdW-DF2 made the structures and vibrations, from starts that learned potentials proposed, and r²SCAN+rVV10, optB88-vdW and RPBE are single points on those structures. optB88-vdW is close kin to rev-vdW-DF2, so their agreement shows little. RPBE has no dispersion, so it binds large fragments too weakly, to the slab and to each other. A star marks what is adsorbed. Energies are electronic, with no zero-point energy unless they say so. PET-MAD ran with D3 dispersion. The slab is Ni48Si24, with its lowest 32 atoms held, in a cell of 1.05 nm² by 25 Å, with a dipole correction. Its k-mesh is 2×2 shifted for structures and 3×3 for energies, which are extrapolated from a Gaussian smearing of 0.2 eV. Each energy had a search for lower electronic states. rev-vdW-DF2's also tested for a magnet, and the other methods have spin only where it found one. In a bond or a structure the slab's atoms are marked (s) and the layer's (l), and z is from the slab's highest atom under the layer alone. Atoms count as bonded within 1.22 times the sum of their covalent radii plus 0.1 Å, and hollows of different stacking aren't told apart. Wavenumbers are with the slab held still, so by the reduced mass the stretch of a bond to one of its atoms is too low, by up to about half where that atom is much the lighter. The layer is held still too, so the stretch of a heavy atom's bond to one of its light atoms can be several times too low. The layer serves as the surface. Its atoms stay near their places in the lowest arrangement found in which all touch the slab, and none of the slab's moves by over about 1.8 Å. Each energy is taken against that layer alone. Whatever the equation names is added to the whole layer. Whether such a layer would form, or last at a process's temperature, isn't tested here.", "the_layer_alone_in_rev-vdW-DF2": {"copies_by_their_bonds": {"Si to 3 Ni and 2 Si": 5, "Si to 1 Ni": 4, "Si to 2 Ni": 3, "Si to 2 Ni and 1 Si": 2, "Si to 3 Ni and 3 Si": 1, "Si to 3 Ni": 1}, "contacts_of_bonding_length_between_copies": {"Si–Si": 23}}, "known_errors": ["Against 9 binding energies of H, O and small molecules on Ru, Rh and Ir, derived from measurements, the mean absolute error was 0.33 eV (29% of the mean size) in rev-vdW-DF2, 0.49 (43%) in r²SCAN+rVV10, 0.33 (29%) in optB88-vdW and 0.29 (25%) in RPBE. In rev-vdW-DF2, all of them were too strong. RPBE's error is mostly that of NH₃ and two alkanes, which it binds too weakly or not at all. In rev-vdW-DF2, 7 differences between them of over 0.2 eV (0.61 on average) were 25% off, and 100% had the right sign. So rev-vdW-DF2 missed our pass mark (0.2 eV and 25%, with differences under 50% off and 85% right in sign). Trends between faces are barely tested. No measured case had a halogen, a precursor or a large ligand, or was on Mo or a compound.", "In all 26 whole reactions that were checked against tabulated enthalpies (of metal halides, carbonyls and RuO₄), all four methods put the way from the gaseous precursor to the film too far uphill, by a mean 1.6 to 1.9 eV a molecule (47% to 57% of the mean size). Their spread doesn't show this error, and how it's shared among the steps is unknown.", "That check is of clean faces. Among spectators only two values were checked, water's binding among O on Ru and CO's barrier to burning among O on Rh (with 0.44 of a layer, against the measured 0.5), and the mean absolute error was 0.18 eV (20% of the mean size) in rev-vdW-DF2, 0.33 (37%) in r²SCAN+rVV10, 0.18 (21%) in optB88-vdW and 0.27 (30%) in RPBE. These are too few for a pass.", "A lower arrangement may exist. A fragment that is no step's reactant has seldom had such a start.", "Of 161 random states and tops on covered faces, a search twice as long from another seed found one lower by over 0.1 eV for 29 (18%), by 1.12 eV at most, and only a higher one for 25. It found one for 1 of the 2 that had none.", "In 14 random cases with no spin in the narrower cells, VASP's r²SCAN+rVV10 gave the saddles' heights over their two ends within 0.008 eV of this program's on average (1.0% of their mean size), and 0.04 eV at worst."], "search": "The learned potential PET-MAD relaxed 40 starts, and then 16 changes to the lowest. Another learned potential relaxed the lowest again, with more starts. DFT relaxed 5 of the proposed structures.", "reaction": "Ni(solid) + HCl(g) → NiCl* + 0.5 H2(g)", "its_energy_eV": {"covered": {"rev-vdW-DF2": -1.44, "r²SCAN+rVV10": -1.52, "optB88-vdW": -1.37, "RPBE": -1.08, "range": "0.44 eV, 33% of their mean size (0.15 eV without RPBE)", "signs": "agree"}, "clean": {"rev-vdW-DF2": -1.35, "r²SCAN+rVV10": -1.45, "optB88-vdW": -1.34, "RPBE": -1.02}}, "rise_from_the_clean_face_eV": {"rev-vdW-DF2": -0.09, "r²SCAN+rVV10": -0.07, "optB88-vdW": -0.03, "RPBE": -0.06, "range": "0.06 eV, of values near zero (0.06 eV without RPBE)", "signs": "too near zero to tell"}, "in_rev-vdW-DF2": {"bonded": "Ni to 2 Ni and 6 Si; Cl to 1 Si", "bonded_on_the_clean_face": "Ni to 2 Ni and 2 Si; Cl to 2 Ni", "bonds_to_the_slab_Å": {"Ni1–Si(s)": [2.31], "Ni1–Si(l)": [2.34, 2.34, 2.41, 2.42, 2.43], "Ni1–Ni(s)": [2.57, 2.78], "Cl2–Si(l)": [2.19]}, "bader_charge_e": -0.93, "bader_charges_e": {"Ni1": -0.23, "Cl2": -0.7}, "work_function_eV": {"the_layer_alone": 4.84, "with_it": 5.0}, "structure_Å": "Ni1 0.00 0.00 1.32; Cl2 -1.19 -1.12 3.42; Si(s) 0.14 0.13 -0.97; Ni(s) -1.42 -1.51 -0.20; Ni(s) 1.70 1.78 0.04; Si(l) -2.09 0.65 0.52; Si(l) 0.60 -2.26 0.74; Si(l) -0.39 2.38 1.05; Si(l) 2.29 -0.38 0.98; Si(l) 1.47 1.50 2.52; Si(l) -2.56 -1.78 1.83"}, "run_times": ["a search for a fragment's layers with the learned potential PET-MAD (97 atoms): 3,870 s on 16 vCPUs (AMD EPYC).", "anneals by molecular dynamics, and relaxations with a learned potential, and not DFT (88 atoms): 92 s on one shared H100.", "relaxations with a learned potential, and not DFT, 2 runs (88 to 90 atoms): 1 to 8 s each on one shared H100.", "rev-vdW-DF2 relaxation of a slab in our DFT code, 10 runs (88 to 90 atoms): 44 to 501 s each on 16 vCPUs (AMD EPYC, Intel Xeon).", "rev-vdW-DF2 single point on a slab in our DFT code, with a search for lower electronic states, 5 runs (88 to 90 atoms): 24 to 1,283 s each on 16 vCPUs (AMD EPYC, Intel Xeon).", "a search for a fragment's poses with the learned potential PET-MAD (90 atoms): 178 s on 16 vCPUs (AMD EPYC).", "r²SCAN+rVV10 single point on a slab in our DFT code, with a search for lower electronic states, 2 runs (88 to 90 atoms): 180 to 351 s each on 16 vCPUs (AMD EPYC, Intel Xeon).", "optB88-vdW single point on a slab in our DFT code, with a search for lower electronic states, 2 runs (88 to 90 atoms): 39 to 46 s each on 16 vCPUs (AMD EPYC).", "RPBE single point on a slab in our DFT code, with a search for lower electronic states, 2 runs (88 to 90 atoms): 42 to 50 s each on 16 vCPUs (AMD EPYC, Intel Xeon).", "rev-vdW-DF2 force constants of an adsorbate by finite differences in our DFT code (90 atoms): 193 s on 16 vCPUs (AMD EPYC)."]}